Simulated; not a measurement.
{"formula": "Rb2Se", "space_group": "Fm-3m", "property": "Seebeck coefficient against doping and temperature", "of": {"carriers": "holes"}, "method": {"name": "Boltzmann equation at a constant relaxation time, on HSE06's bands with spin–orbit coupling, as our own script fitted them to its levels and r²SCAN's", "program": "The DFT code and BoltzTraP2 26.3.1", "known_error": "In our only tests with gaps over 1 eV in r²SCAN, on three oxides and TiCoSb, whose gaps reach 2.2 eV, it fell short of all 14 measured coefficients, typically by a third."}, "notes": ["BoltzTraP2 interpolated the bands from 37 k-points that symmetry leaves distinct, and misses further points near the edges by about 1 meV.", "Each mass is that of one parabolic band with as many holes and the same conductivity or Seebeck coefficient.", "While one sign of carrier conducts, the coefficient depends on how the relaxation time changes with energy, and not on its length. The second set of values has scattering in proportion to the density of states, which in doped crystals missed measurements by more, nearly always falling short, and sometimes had the wrong sign.", "Doping only moves the Fermi level in the static crystal's bands, which is crude at 10²¹ per cm³. Phonon drag and polarons are left out, and whether the crystal can be so doped or so heated isn't calculated.", "The remaining notes are on the crystal's structure and ground state.", "The gap in r²SCAN+rVV10 is typically 20 to 30% too narrow, by our tests."], "caution": "Some of these results are doubtful; see the notes after them.", "values": {"net_doping_per_cm3": [1e+18, 1e+19, 1e+20, 1e+21], "seebeck_coefficient_microvolt_per_K": {"300 K": [741, 543, 346, 162], "600 K": [820, 622, 424, 228], "900 K": [856, 658, 460, 262]}, "seebeck_coefficient_with_scattering_by_density_of_states_microvolt_per_K": {"300 K": [666, 467, 272, 96], "600 K": [776, 577, 380, 191], "900 K": [831, 633, 435, 241]}, "conductivity_over_relaxation_time_1e18_per_ohm_m_s": {"300 K": [0.0054, 0.054, 0.53, 4.5], "600 K": [0.0031, 0.031, 0.31, 2.8], "900 K": [0.0023, 0.023, 0.22, 2.1]}, "fermi_level_below_the_valence_band_top_eV": {"300 K": [-0.16, -0.1, -0.04, 0.03], "600 K": [-0.39, -0.28, -0.16, -0.03], "900 K": [-0.64, -0.46, -0.28, -0.1]}, "conductivity_mass_in_electron_masses": {"300 K": [5.2, 5.2, 5.4, 6.3], "600 K": [9.1, 9.1, 9.2, 9.9], "900 K": [12, 13, 13, 13]}, "seebeck_mass_in_electron_masses": {"300 K": [6.8, 6.8, 6.8, 6.9], "600 K": [6.3, 6.3, 6.3, 6.1], "900 K": [5.5, 5.5, 5.5, 5.4]}, "highest_power_factor_over_relaxation_time_1e10_W_per_m_K2_s": {"300 K": 12, "600 K": 15, "900 K": 15}, "doping_at_that_power_factor_per_cm3": {"300 K": 9e+20, "600 K": 1e+21, "900 K": 1e+21}, "seebeck_coefficient_at_that_power_factor_microvolt_per_K": {"300 K": 174, "600 K": 228, "900 K": 262}, "gap_of_these_bands_eV": 2.64}, "structure": {"cell": {"a": 7.98}, "sites": [["Rb", "8c", 0.25, 0.25, 0.25], ["Se", "4a", 0, 0, 0]], "relaxed_in": "r²SCAN+rVV10", "starting_structure": "a measured one from the Crystallography Open Database"}, "ground_state": {"method": "r²SCAN+rVV10", "program": "dft", "energy_above_hull_meV_per_atom": 0, "magnetic_order": "none"}, "notes_on_the_results": {"notes": ["The holes are so heavy that they may hop rather than move in bands, which the calculation assumes.", "The bands are r²SCAN's, corrected by a fit to HSE06's own levels at 44 k-points. Near the edges the fit misses a point that is left out of it by about 1 meV, on average.", "The bands have a gap of 2.64 eV, against a gap of 2.18 eV in r²SCAN with spin–orbit coupling.", "Within 0.3 eV of their top, the valence bands have maxima at X (3 valleys) and at X (3 valleys, 0.15 eV lower). Valleys with a barrier of under 15 meV between them count as one.", "The highest power factor is sought among the dopings of 10¹⁷ to 10²¹ per cm³ that give the coefficient the carriers' own sign, and leave the Fermi level within 0.5 eV of the gap. At 600 and 900 K it is still rising at one of those limits."]}, "run_times": {"this_property": ["r²SCAN single point, 2 runs (3 atoms): 2 s (4×4×4 k-mesh) and 5 s (7×7×7 k-mesh) on 4 vCPUs (AMD EPYC).", "r²SCAN single point with band energies, 2 runs (3 atoms, 4×4×4 k-mesh): 4 s (bands at 33 k-points) and 4 s (bands at 6 k-points) on 4 vCPUs (AMD EPYC).", "r²SCAN+SOC single point with band energies, 5 runs (3 atoms, 4×4×4 k-mesh): from 6 s (bands at 8 k-points) to 9 s (bands at 43 k-points) on 4 vCPUs, summing to 38 s.", "Gaussian-process model of a hybrid's correction to the bands, 3 runs: 1 s each on 4 vCPUs (AMD EPYC), summing to 3 s.", "HSE06+SOC single point with band energies, 2 runs (3 atoms, 4×4×4 k-mesh, light settings): 29 s (bands at 8 k-points) and 33 s (bands at 28 k-points) on 16 vCPUs.", "BoltzTraP2, band interpolation and Boltzmann transport (3 atoms, 4 bands, 37 irreducible k-points): 4 s on 4 vCPUs (AMD EPYC).", "BoltzTraP2, band interpolation and search for valleys (3 atoms, 4 bands, 37 irreducible k-points): 2 s on 4 vCPUs (AMD EPYC).", "Together these used 21 vCPU-minutes."]}}